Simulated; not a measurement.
{"series": "Wet etching by HF, with 3 further water molecules: Al(OH)₂(H₂O) bound to an element of group V", "what_changes": "the group that leaves", "about": "These values are gathered from the members' own records, and the series may have further members that aren't given here. A pair of members is compared in the methods that have both. The methods disagree on it if two put it in opposite orders, each by more than any stated margin, and it's otherwise too close to tell if one is within that margin. Signs are counted likewise. A percentage is null where the mean size is within the margin. Agreement between methods doesn't show that they're right.", "quantities": [{"quantity": "the free-energy barrier at 25 °C, in kJ/mol, as the largest rise from the separate reactants, their complex or an intermediate", "methods_and_checks": ["Each cluster is a free molecule, whose name gives the bond that breaks after a dash, or as atoms 1 and 2 of its SMILES, and one step's rate isn't a film's etch rate. The functionals' values are def2-TZVPD single points by PySCF 2.15.1, in SMD water unless another continuum is named, on B3LYP-D4's structures, which a learned potential proposed, and with B3LYP-D4's vibrations. Any CCSD(T) is Psi4 1.11's DLPNO, with MP2's correction to the basis limit and ωB97M-V's solvation. The separate reactants are the cluster alone, and the etchant with its waters, each at 1 mol/L but for water, which is pure. Every method's barrier is along the path whose top is the lowest found by ωB97M-V, though it may start from a minimum beside that path, and every method's highest free energy is on that same path, which needn't be the lowest by the other methods. These calculations missed their check against measurements. ωB97M-V's barriers are 13 kJ/mol (17%) off on average for molecules in water, and order 49 of 53 clearly different pairs rightly, but its differences are about as far off as the measured ones are large. Against films' etch rates it's 27 kJ/mol (30%) off for Si, Ge and their compounds, and 44 (54%) too low for metals' oxides. It orders only 24 of 35 clear pairs of films rightly, and wrongly makes nitride faster than silica in dilute HF, and Ge slower than Si in H₂O₂.", "A metal starts with at most four neighbours here, fewer than it has in many solids, and so may react far more easily than its film. Its levels include its uptake of water, which is taken to be fast, so they aren't like for like with a nonmetal's. It can take up only the case's own few waters, which it shares with any second metal, so it may still have too few."], "members": [{"member": "Al(OH)₂(H₂O)–NH₂", "note": "Binding first. The cluster's form has NH₃(Al) and OH(Al) in place of the named form's NH₂(Al) and OH₂(Al), since none was found that is clearly lower by ωB97M-V.", "ωB97M-V": 33.5, "PBE0-D3(BJ)": 30.7, "r²SCAN-D4": 33.3, "LC-ωPBE-D3(BJ)": 35.7, "CCSD(T)": 34.9, "ωB97M-V in C-PCM": 31.8}, {"member": "Al(OH)₂(H₂O)–PH₂", "note": "Binding first.", "ωB97M-V": 45.7, "PBE0-D3(BJ)": 41.6, "CCSD(T)": 47.9, "ωB97M-V in C-PCM": 41.3}, {"member": "Al(OH)₂(H₂O)–AsH₂", "note": "Binding first.", "ωB97M-V": 52.7, "PBE0-D3(BJ)": 44.0, "r²SCAN-D4": 40.1, "LC-ωPBE-D3(BJ)": 44.4, "ωB97M-V in C-PCM": 57.3}, {"member": "Al(OH)₂(H₂O)–SbH₂", "note": "Binding first.", "ωB97M-V": 31.1, "PBE0-D3(BJ)": 41.3, "r²SCAN-D4": 37.1, "LC-ωPBE-D3(BJ)": 35.2, "ωB97M-V in C-PCM": 40.6}]}, {"quantity": "the path's highest free energy above the separate reactants at 25 °C, in kJ/mol", "methods_and_checks": ["Each cluster is a free molecule, whose name gives the bond that breaks after a dash, or as atoms 1 and 2 of its SMILES, and one step's rate isn't a film's etch rate. The functionals' values are def2-TZVPD single points by PySCF 2.15.1, in SMD water unless another continuum is named, on B3LYP-D4's structures, which a learned potential proposed, and with B3LYP-D4's vibrations. Any CCSD(T) is Psi4 1.11's DLPNO, with MP2's correction to the basis limit and ωB97M-V's solvation. The separate reactants are the cluster alone, and the etchant with its waters, each at 1 mol/L but for water, which is pure. Every method's barrier is along the path whose top is the lowest found by ωB97M-V, though it may start from a minimum beside that path, and every method's highest free energy is on that same path, which needn't be the lowest by the other methods. These calculations missed their check against measurements. ωB97M-V's barriers are 13 kJ/mol (17%) off on average for molecules in water, and order 49 of 53 clearly different pairs rightly, but its differences are about as far off as the measured ones are large. Against films' etch rates it's 27 kJ/mol (30%) off for Si, Ge and their compounds, and 44 (54%) too low for metals' oxides. It orders only 24 of 35 clear pairs of films rightly, and wrongly makes nitride faster than silica in dilute HF, and Ge slower than Si in H₂O₂.", "A metal starts with at most four neighbours here, fewer than it has in many solids, and so may react far more easily than its film. Its levels include its uptake of water, which is taken to be fast, so they aren't like for like with a nonmetal's. It can take up only the case's own few waters, which it shares with any second metal, so it may still have too few."], "members": [{"member": "Al(OH)₂(H₂O)–NH₂", "ωB97M-V": 25.1, "PBE0-D3(BJ)": 22.5, "r²SCAN-D4": 16.1, "LC-ωPBE-D3(BJ)": 27.4, "CCSD(T)": 29.2, "ωB97M-V in C-PCM": 16.9}, {"member": "Al(OH)₂(H₂O)–PH₂", "ωB97M-V": 18.7, "CCSD(T)": 23.3, "ωB97M-V in C-PCM": 8.5}, {"member": "Al(OH)₂(H₂O)–AsH₂", "ωB97M-V": 18.1, "PBE0-D3(BJ)": 14.9, "r²SCAN-D4": 7.7, "LC-ωPBE-D3(BJ)": 18.2, "ωB97M-V in C-PCM": 5.5}, {"member": "Al(OH)₂(H₂O)–SbH₂", "ωB97M-V": 20.4, "PBE0-D3(BJ)": 20.5, "r²SCAN-D4": 15.5, "LC-ωPBE-D3(BJ)": 20.2, "ωB97M-V in C-PCM": 20.1}]}, {"quantity": "the free energy of the whole reaction with the neutral reagent, between separate molecules with no explicit water at 25 °C, in kJ/mol", "methods_and_checks": ["Each cluster is a free molecule, whose name gives the bond that breaks after a dash, or as atoms 1 and 2 of its SMILES, and one step's rate isn't a film's etch rate. The functionals' values are def2-TZVPD single points by PySCF 2.15.1, in SMD water unless another continuum is named, on B3LYP-D4's structures, which a learned potential proposed, and with B3LYP-D4's vibrations. Any CCSD(T) is Psi4 1.11's DLPNO, with MP2's correction to the basis limit and ωB97M-V's solvation. The separate reactants are the cluster alone, and the etchant with its waters, each at 1 mol/L but for water, which is pure.", "Against eight measured equilibria, ωB97M-V's net reactions are 28 kJ/mol (109%) too favourable for the four in which HF replaces a borate's OH, and 6 (47%) off on average for the rest.", "Against the NBS tables (Wagman et al., J. Phys. Chem. Ref. Data 11, Suppl. 2, 1982), ωB97M-V in SMD hydrates a lone HF 14 kJ/mol (43%) too weakly, and a water 4 kJ/mol (16%) too strongly, which by itself makes the side with HF too high."], "members": [{"member": "Al(OH)₂(H₂O)–NH₂", "note": "The form of [NH2][Al]([OH])([OH])<-[OH2] that is used has NH₃(Al) and OH(Al) in place of the named form's NH₂(Al) and OH₂(Al), since none was found that is clearly lower by ωB97M-V.", "ωB97M-V": -31.3, "PBE0-D3(BJ)": -26.3, "r²SCAN-D4": -31.8, "LC-ωPBE-D3(BJ)": -26.1, "CCSD(T)": -31.8, "ωB97M-V in C-PCM": -29.3}, {"member": "Al(OH)₂(H₂O)–PH₂", "ωB97M-V": -151.2, "PBE0-D3(BJ)": -136.2, "r²SCAN-D4": -150.3, "LC-ωPBE-D3(BJ)": -142.6, "CCSD(T)": -150.6, "ωB97M-V in C-PCM": -151.8}, {"member": "Al(OH)₂(H₂O)–AsH₂", "ωB97M-V": -142.4, "PBE0-D3(BJ)": -128.6, "r²SCAN-D4": -143.4, "LC-ωPBE-D3(BJ)": -134.8, "CCSD(T)": -141.9, "ωB97M-V in C-PCM": -138.8}, {"member": "Al(OH)₂(H₂O)–SbH₂", "ωB97M-V": -143.4, "PBE0-D3(BJ)": -127.7, "r²SCAN-D4": -145.2, "LC-ωPBE-D3(BJ)": -134.8, "CCSD(T)": -141.2, "ωB97M-V in C-PCM": -139.2}], "agreement": {"margin": 4.0, "all methods": {"on_each_member's_sign": {"agree": 4, "disagree": 0}, "on_each_pair's_order": {"agree": 5, "disagree": 0, "too_close_to_tell": 1}}, "PBE0-D3(BJ) against ωB97M-V": {"on_each_member's_sign": {"agree": 4, "disagree": 0}, "on_each_pair's_order": {"agree": 5, "disagree": 0, "too_close_to_tell": 1}, "mean_absolute_difference_as_percent_of_the_mean_size": 10.6, "mean_absolute_difference_in_changes_between_members_as_percent_of_their_mean_size": 9.2}, "r²SCAN-D4 against ωB97M-V": {"on_each_member's_sign": {"agree": 4, "disagree": 0}, "on_each_pair's_order": {"agree": 5, "disagree": 0, "too_close_to_tell": 1}, "mean_difference": -0.6, "mean_absolute_difference_as_percent_of_the_mean_size": 0.9, "mean_absolute_difference_in_changes_between_members_as_percent_of_their_mean_size": 2.4}, "LC-ωPBE-D3(BJ) against ωB97M-V": {"on_each_member's_sign": {"agree": 4, "disagree": 0}, "on_each_pair's_order": {"agree": 5, "disagree": 0, "too_close_to_tell": 1}, "mean_difference": 7.5, "mean_absolute_difference_as_percent_of_the_mean_size": 6.4, "mean_absolute_difference_in_changes_between_members_as_percent_of_their_mean_size": 3.1}, "CCSD(T) against ωB97M-V": {"on_each_member's_sign": {"agree": 4, "disagree": 0}, "on_each_pair's_order": {"agree": 5, "disagree": 0, "too_close_to_tell": 1}, "mean_difference": 0.7, "mean_absolute_difference_as_percent_of_the_mean_size": 0.8, "mean_absolute_difference_in_changes_between_members_as_percent_of_their_mean_size": 2.3}, "ωB97M-V in C-PCM against ωB97M-V": {"on_each_member's_sign": {"agree": 4, "disagree": 0}, "on_each_pair's_order": {"agree": 5, "disagree": 0, "too_close_to_tell": 1}, "mean_difference": 2.3, "mean_absolute_difference_as_percent_of_the_mean_size": 2.2, "mean_absolute_difference_in_changes_between_members_as_percent_of_their_mean_size": 4.4}}}]}